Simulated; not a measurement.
{"formula": "UCuGa", "space_group": "P6_3/mmc", "property": "relaxed structure and formation energy", "method": {"name": "r²SCAN", "program": "dft", "known_error": "On compounds of Pa to Cm in our tests, with or without rVV10, it missed over 50 measured formation enthalpies by 0.07 to 0.08 eV per atom and 147 volumes by 2.2% on average."}, "notes": ["A learned potential took the relaxation's first steps, and DFT finished it. No distortion of lower symmetry was looked for, except any that an order of spins or orbitals brings, so the crystal may be unstable against one.", "The values with spin–orbit coupling rest on a further run, with no atom moved and the spins started along c. All the others leave it out. With Pa to Cm we haven't tested the coupling's effect on the formation energy, which can differ much between functionals.", "The hull is built from a list of measured and predicted phases of these elements, in the same method. Most of those were relaxed by a learned potential and then loosely by DFT, which in a few left the potential's cell as it was.", "In our tests the cohesive energies of 22 transition metals missed by 0.4 eV per atom on average, and a compound carries its elements' errors in proportion.", "In our tests the cohesive energies of Th to Cm missed by up to 1 eV per atom.", "The states at the Fermi level are averaged over about 0.1 eV.", "The formation energy is relative to α-U, fcc Cu and α-Ga.", "A partly filled 5f shell has several states in r²SCAN, and a calculation can end in one that is up to 0.1 eV per atom above the lowest, with another gap and another ranking of the magnetic orders. In our tests, r²SCAN's volumes for metals with moments on uranium ran from 4% too small to 7% too large.", "The moments on uranium are the spins alone, without the orbital moment, which opposes the spin and is usually as large or larger. The real moments on uranium, and their order, may be quite different, and in many such metals they vanish.", "Uranium has no stable isotope, so this crystal is radioactive.", "DFT can miss strong correlation in the 5f bands of uranium, so the real states at the Fermi level may be quite different.", "r²SCAN can give a metal moments that are too large, or that the real one lacks, and can choose the wrong order."], "caution": "Some of these results are doubtful; see the notes after them.", "structure": {"cell": {"a": 4.62, "c": 5.722}, "sites": [["U", "2a", 0, 0, 0], ["Cu", "2c", "1/3", "2/3", 0.25], ["Ga", "2d", "1/3", "2/3", 0.75]], "relaxed_in": "r²SCAN", "before_relaxation": {"source": "a calculated one from the Materials Project", "space_group": "P6_3/mmc", "cell": {"a": 4.64, "c": 5.661}, "sites": [["U", "2a", 0, 0, 0], ["Cu", "2c", "1/3", "2/3", 0.25], ["Ga", "2d", "1/3", "2/3", 0.75]]}}, "values": {"formation_energy_eV_per_atom": -0.228, "energy_above_hull_meV_per_atom": 0, "cohesive_energy_eV_per_atom": 4.29, "band_gap_eV": 0.0, "states_at_fermi_level_per_eV_per_atom": 0.81, "unenhanced_sommerfeld_coefficient_mJ_per_K2_per_mol_of_atoms": 1.91, "density_g_per_cm3": 11.66, "volume_Å3_per_atom": 17.63, "magnetic_order": "antiferromagnetic", "kind_of_order_is_decided_in_this_method": true, "net_moment_μB_per_formula_unit": 0.0, "formation_energy_with_spin_orbit_eV_per_atom": -0.221, "band_gap_with_spin_orbit_eV": 0.0, "states_at_fermi_level_with_spin_orbit_per_eV_per_atom": 0.85, "dimensions_of_bonding": 3, "is_polar": false, "nearest_neighbours_Å": {"Cu–Ga": 2.67, "U–U": 2.86}, "neighbours": {"U": "2 U at 2.86 Å, 6 Cu at 3.03 Å and 6 Ga at 3.03 Å", "Cu": "5 Ga (3 at 2.67 and 2 at 2.86 Å) and 6 U at 3.03 Å", "Ga": "5 Cu (3 at 2.67 and 2 at 2.86 Å) and 6 U at 3.03 Å"}, "shortest_distances_of_other_pairs_Å": {"Cu–Cu": 3.91, "Ga–Ga": 3.91}, "lowest_mixture_of_other_formulas": [{"formula": "UGa2", "space_group": "P6/mmm", "share_of_atoms": 0.5, "formation_energy_eV_per_atom": -0.388, "structure_is_from": "the Materials Project"}, {"formula": "Cu", "share_of_atoms": 0.333}, {"formula": "U", "share_of_atoms": 0.167}], "energy_above_that_mixture_meV_per_atom": -34}, "notes_on_the_results": {"notes": ["Learned potentials relaxed some other structures of this formula and put them higher, and DFT didn't calculate them, so one may still be lower. The nearest is in space group Cmcm, and is estimated to lie about 45 meV per atom higher.", "The relaxed crystal is itself among the listed phases, one from the Materials Project, and the Materials Project or the COD lists a sample in its space group."]}, "run_times": {"relaxation_and_ground_state": ["r²SCAN single point, 10 runs: from 13 s (6 atoms, 100 k-points, spin-polarised) to 1.9 min (12 atoms, 192 k-points, spin-polarised, light settings) on 4 vCPUs (AMD EPYC), summing to 11 min.", "r²SCAN single point, 3 runs (spin-polarised): from 46 s (12 atoms, 420 k-points) to 86 s (12 atoms, 384 k-points) on 16 vCPUs (AMD EPYC), summing to 3.3 min.", "r²SCAN relaxation, 6 runs (spin-polarised): from 43 s (6 atoms, 448 k-points, 6 steps) to 2.9 min (12 atoms, 180 k-points, 9 steps) on 16 vCPUs (AMD EPYC), summing to 11 min.", "r²SCAN single point with band energies (12 atoms, 420 k-points, bands at 206 k-points, spin-polarised): 76 s on 16 vCPUs (AMD EPYC).", "r²SCAN single point with density of states (12 atoms, 108 k-points, 864-point k-mesh for the density of states, spin-polarised): 48 s on 16 vCPUs (AMD EPYC).", "r²SCAN+SOC single point with density of states (12 atoms, 108 k-points, 864-point k-mesh for the density of states): 5.9 min on 16 vCPUs (AMD EPYC).", "Together these used 6.6 vCPU-hours."]}}